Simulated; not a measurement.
{"formula": "Cr4As3P", "space_group": "Pmm2", "property": "magnetic moments under pressure", "method": {"name": "r²SCAN, from cells of slightly less and more volume with the shape and atoms relaxed, at 0 K", "program": "dft", "known_error": "In our tests of r²SCAN on three strongly magnetic metals, the net moment's fall with pressure was within 12% of the measured one in two of them, but three times too small in YFe₂, and in 29 crystals whose d ln m/d ln V was 1 or more, another meta-GGA found no magnetic order in half, and typically differed by a factor of two in the rest."}, "notes": ["r²SCAN can give V, Cr or Mn moments that are too large, or that the real metal lacks, and may then make it far too soft. In one test, on ten metals in which a third or more of the atoms were of those elements and had at least 1 μB, three bulk moduli were 24 to 43% below the measured ones, and the rest within 18%.", "The remaining notes are on the crystal's structure and ground state.", "r²SCAN puts the magnetic metals Cr, Fe and Co too low in energy beside many of their compounds, so one that has been made can seem unstable, most of all where that element is among its competing phases.", "r²SCAN can give a metal moments that are too large, or that the real one lacks, and can choose the wrong order.", "r²SCAN's large moments on Cr made several metals' volumes over 5% too large in our tests."], "caution": "The crystal's structure or ground state is in some doubt; see the notes after the results.", "values": {"log_moment_slope_with_log_volume": 0.79, "hydrostatic_bulk_modulus_GPa": 105}, "structure": {"cell": {"a": 3.683, "b": 5.629, "c": 6.252}, "sites": [["Cr", "2g", 0, 0.255, 0], ["Cr", "2h", 0.5, 0.2566, 0.4765], ["As", "1a", 0, 0, 0.3306], ["As", "1b", 0, 0.5, 0.6566], ["As", "1c", 0.5, 0, 0.8207], ["P", "1d", 0.5, 0.5, 0.1475]], "relaxed_in": "r²SCAN", "starting_structure": "a calculated one from the Open Quantum Materials Database"}, "ground_state": {"method": "r²SCAN", "program": "dft", "energy_above_hull_meV_per_atom": 10, "magnetic_order": "antiferromagnetic"}, "notes_on_the_results": {"notes": ["With 2% less and more volume (steps of 0.02 in ln V), and the shape and atoms relaxed, in the same magnetic order, the pressure changes by +2.19 and −2.02 GPa, which is a bulk modulus of 105 GPa. Each 1% of volume changes a by 0.30%, b by 0.31% and c by 0.39%.", "The integral of the spin density's size, which is 1.61 μB per atom, changes by −1.59% when squeezed and by +1.56% when stretched, so d ln m/d ln V is 0.79.", "The remaining notes are on the crystal's structure and ground state.", "The crystal's relaxation moved far from the starting structure."]}, "run_times": {"this_property": ["r²SCAN relaxation in a fixed cell, 6 runs (16 atoms, 360 k-points, spin-polarised): from 32 s to 88 s (both of those: 2 steps) on 16 vCPUs, summing to 5.7 min."]}}